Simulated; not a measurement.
{"layers_of": "Cp", "formula": "C5H5", "series": "Only the coverage changes.", "abbreviations": {"Cp": "cyclopentadienyl, C5H5"}, "face": "Al₃Ti(110)", "about": "Part of a network of reactions for the thermal atomic layer deposition of Al3Ti on itself. The slab was cut from the crystal at rev-vdW-DF2's lattice (a = 3.833, c = 8.610 Å), and is 8.1 Å thick, with its lowest 57% of atoms held and Al outermost. In rev-vdW-DF2 it had the lowest surface energy of 23 endings of 9 low-index faces that aren't polar, each in its smallest cell, at chemical potentials midway between those of the film's equilibria with its two neighbouring solids. In rev-vdW-DF2's tests of this slab with Cl, CO and an adatom, a finer k-mesh than the energies' moved an energy of adsorption by up to 0.03 eV (1.9%), a wider cell (where the site was the same) by 0.007 eV (0.5%), and more held layers by 0.07 eV (4.5%), where the percentages are of those energies' mean size.", "method": "Plane-wave PAW DFT in our DFT code. rev-vdW-DF2 made the structures and vibrations, from starts that learned potentials proposed, and r²SCAN+rVV10, optB88-vdW and RPBE are single points on those structures. optB88-vdW is close kin to rev-vdW-DF2, so their agreement shows little. RPBE has no dispersion, so it binds large fragments too weakly, to the slab and to each other. A star marks what is adsorbed. Energies are electronic, with no zero-point energy unless they say so. PET-MAD ran with D3 dispersion. The slab is Al66Ti18, with its lowest 48 atoms held, in a cell of 1.40 nm² by 27.5 Å, with a dipole correction. Its k-mesh is 2×2 shifted for structures and 3×3 shifted for energies, which are extrapolated from a Gaussian smearing of 0.2 eV. Each energy had a search for lower electronic states. rev-vdW-DF2's also tested for a magnet, and the other methods have spin only where it found one. Each layer is the lowest that was found with every copy whole and touching the slab, and with no atom of the slab over about 1.8 Å from its site. It has to repeat with the cell, so an order that doesn't fit is missed. Copies may not come within bonding distance, of about 1.25 single bonds, except by metal, Si or B atoms, or as bare P. Nothing here tests a layer against breaking up, or against a compound of the film. The cell holds only a few copies, and some counts can't pack evenly in it. So where the binding jumps, and by how much, depends on the cell as well as on the ligand. ", "known_errors": ["Against 9 binding energies of H, O and small molecules on Ru, Rh and Ir, derived from measurements, the mean absolute error was 0.33 eV (29% of the mean size) in rev-vdW-DF2, 0.49 (43%) in r²SCAN+rVV10, 0.33 (29%) in optB88-vdW and 0.29 (25%) in RPBE. In rev-vdW-DF2, all of them were too strong. RPBE's error is mostly that of NH₃ and two alkanes, which it binds too weakly or not at all. In rev-vdW-DF2, 7 differences between them of over 0.2 eV (0.61 on average) were 25% off, and 100% had the right sign. So rev-vdW-DF2 missed our pass mark (0.2 eV and 25%, with differences under 50% off and 85% right in sign). Trends between faces are barely tested. No measured case had a halogen, a precursor or a large ligand, or was on Mo or a compound.", "Against the 7 densest layers seen in vacuum on Ru and Rh, the mean absolute error was 0.10 of a layer (17% of the mean size) in rev-vdW-DF2, 0.14 (23%) in r²SCAN+rVV10, 0.10 (17%) in optB88-vdW and 0.08 (14%) in RPBE. Ours end where one more molecule binds by under 30 kT, partly at assumed temperatures, and Cl's and Br's were 56% and 31% too dense in rev-vdW-DF2, though slow sticking may limit the measured ones. Against 2 measured falls of binding with coverage on Ru, the mean absolute error was 0.18 eV (41% of the mean size) in rev-vdW-DF2, 0.15 (34%) in r²SCAN+rVV10, 0.18 (40%) in optB88-vdW and 0.07 (16%) in RPBE. So rev-vdW-DF2 met our pass mark (20% in the layers, and 0.2 eV and 50% in the falls). No measured case was of a large ligand, or on Mo or a compound.", "For 42 random fragments and faces, a search twice as long from another seed differed by 0.010 eV a copy on average over 216 counts (4% of their mean change with coverage), and 0.24 at worst, where no atom of the slab had moved by over 0.8 Å. Where one had, it was 0.037 eV a copy on average over 69 counts (11% of their mean change with coverage), and 0.23 at worst.", "In 54 random cases with no spin in the narrower cells, VASP's r²SCAN+rVV10 gave the changes in a copy's mean energy with coverage within 0.011 eV of this program's on average (2.4% of their mean size), and 0.05 eV at worst."], "search": "At each count the learned potential PET-MAD began 48 to 96 relaxations, of ordered and random arrangements and of changes to the lowest. Another learned potential also ranked the lowest, with short anneals. DFT relaxed up to 5 of each count, and a lower one may exist.", "reaction": "5 CH4(g) → (Cp)* + 7.5 H2(g)", "how_to_read": "A further copy's energy is the mean for those added since the row before. Structures have z from the clean slab's highest atom, and leave out H. Distances between copies leave out H.", "clean_face_in_rev-vdW-DF2": {"sides_Å": [[10.84, 0.0], [-2.71, 12.91]], "repeats_of_its_smallest_cell": 6, "work_function_eV": 4.3, "highest_atoms_Å": "Ti 2.71 0.00 -1.28; Ti 8.13 0.00 -1.28; Ti 5.42 4.30 -1.28; Ti 0.00 4.30 -1.28; Ti 2.71 8.61 -1.28; Ti 8.13 8.61 -1.28; Al 5.42 0.00 -1.10; Al 0.00 0.00 -1.10; Al 8.13 4.30 -1.10; Al 2.71 4.30 -1.10; Al 5.42 8.61 -1.10; Al 0.00 8.61 -1.10; Al 4.06 2.15 0.00; Al 9.49 2.15 0.00; Al 6.78 6.46 0.00; Al 1.36 6.46 0.00; Al 4.07 10.76 0.00; Al -1.36 10.76 0.00; Al 6.78 2.15 0.00; Al 1.35 2.15 0.00; Al -1.36 6.46 0.00; Al 4.07 6.46 0.00; Al 6.78 10.76 0.00; Al 1.36 10.76 0.00"}, "layers": [{"copies": 1, "per_nm²": 0.7, "each_further_copy_eV": {"rev-vdW-DF2": 5.18, "r²SCAN+rVV10": 5.94, "optB88-vdW": 5.11, "RPBE": 6.44, "range": "1.33 eV, 23% of their mean size (0.83 eV without RPBE)", "signs": "agree"}, "in_rev-vdW-DF2": {"copies_by_their_bonds": {"C to 1 Al (×2)": 1}, "bonds_to_the_slab_Å": {"C–Al": "2.31"}, "mean_bader_charge_e": -0.75, "work_function_eV": 4.23, "largest_move_of_a_slab_atom_Å": 0.13, "structure_Å": "C 5.41 12.43 2.73; C 6.56 11.63 2.58; C 6.15 10.29 2.29; C 4.71 10.28 2.29; C 4.28 11.61 2.58"}}, {"copies": 2, "per_nm²": 1.4, "each_further_copy_eV": {"rev-vdW-DF2": 5.16, "r²SCAN+rVV10": 5.95, "optB88-vdW": 5.08, "RPBE": 6.5, "range": "1.42 eV, 25% of their mean size (0.87 eV without RPBE)", "signs": "agree"}, "mean_of_all_copies_eV": {"rev-vdW-DF2": 5.17, "r²SCAN+rVV10": 5.95, "optB88-vdW": 5.09, "RPBE": 6.47}, "in_rev-vdW-DF2": {"copies_by_their_bonds": {"C to 1 Al (×2)": 2}, "bonds_to_the_slab_Å": {"C–Al": "2.27 to 2.35"}, "to_the_nearest_other_copy_Å": "4.33", "mean_bader_charge_e": -0.76, "work_function_eV": 4.21, "largest_move_of_a_slab_atom_Å": 0.14, "structure_Å": "C 1.52 1.93 2.46; C 2.18 0.67 2.62; C 3.55 0.88 2.59; C 3.80 2.28 2.39; C 2.53 2.93 2.35; C 5.23 9.98 2.35; C 6.51 10.63 2.39; C 6.27 12.03 2.59; C 4.89 12.25 2.62; C 4.23 10.99 2.46"}}, {"copies": 3, "per_nm²": 2.1, "each_further_copy_eV": {"rev-vdW-DF2": 5.28, "r²SCAN+rVV10": 6.07, "optB88-vdW": 5.18, "RPBE": 6.68, "range": "1.50 eV, 26% of their mean size (0.89 eV without RPBE)", "signs": "agree"}, "mean_of_all_copies_eV": {"rev-vdW-DF2": 5.21, "r²SCAN+rVV10": 5.99, "optB88-vdW": 5.12, "RPBE": 6.54}, "in_rev-vdW-DF2": {"copies_by_their_bonds": {"C to 1 Al (×2)": 2, "C to 1 Al (×3)": 1}, "bonds_to_the_slab_Å": {"C–Al": "2.26 to 2.55"}, "to_the_nearest_other_copy_Å": "3.52 to 4.17", "mean_bader_charge_e": -0.76, "work_function_eV": 4.24, "largest_move_of_a_slab_atom_Å": 0.14, "structure_Å": "C 6.57 2.13 2.42; C 6.17 3.50 2.61; C 4.78 3.56 2.62; C 4.27 2.23 2.44; C 5.38 1.34 2.36; C -0.52 4.80 2.58; C 0.86 4.97 2.55; C 1.15 6.37 2.39; C -0.11 7.06 2.38; C -1.14 6.08 2.46; C 6.96 10.05 2.69; C 7.18 11.40 2.26; C 8.60 11.62 2.26; C 9.22 10.40 2.65; C 8.20 9.45 2.90"}}, {"copies": 4, "per_nm²": 2.9, "each_further_copy_eV": {"rev-vdW-DF2": 5.53, "r²SCAN+rVV10": 6.25, "optB88-vdW": 5.41, "RPBE": 7.33, "range": "1.92 eV, 31% of their mean size (0.84 eV without RPBE)", "signs": "agree"}, "mean_of_all_copies_eV": {"rev-vdW-DF2": 5.29, "r²SCAN+rVV10": 6.05, "optB88-vdW": 5.19, "RPBE": 6.74}, "in_rev-vdW-DF2": {"copies_by_their_bonds": {"C to 1 Al (×2)": 3, "C to 1 Al (×3)": 1}, "bonds_to_the_slab_Å": {"C–Al": "2.23 to 2.53"}, "to_the_nearest_other_copy_Å": "3.32 to 3.52", "mean_bader_charge_e": -0.75, "work_function_eV": 4.28, "largest_move_of_a_slab_atom_Å": 0.15, "structure_Å": "C 1.67 10.04 2.82; C 2.74 9.13 2.99; C 3.92 9.79 2.66; C 3.61 11.11 2.21; C 2.17 11.26 2.32; C 6.53 2.94 2.56; C 5.60 4.01 2.63; C 4.31 3.47 2.52; C 4.42 2.05 2.34; C 5.83 1.73 2.40; C -1.04 6.33 2.34; C -0.87 4.92 2.57; C 0.48 4.63 2.63; C 1.21 5.85 2.47; C 0.28 6.90 2.32; C 8.12 11.84 2.23; C 9.32 11.10 2.41; C 8.94 9.77 2.80; C 7.56 9.69 2.81; C 7.02 10.96 2.43"}}, {"copies": 5, "per_nm²": 3.6, "each_further_copy_eV": {"rev-vdW-DF2": 5.8, "r²SCAN+rVV10": 6.51, "optB88-vdW": 5.68, "RPBE": 7.5, "range": "1.82 eV, 29% of their mean size (0.83 eV without RPBE)", "signs": "agree"}, "mean_of_all_copies_eV": {"rev-vdW-DF2": 5.39, "r²SCAN+rVV10": 6.14, "optB88-vdW": 5.29, "RPBE": 6.89}, "in_rev-vdW-DF2": {"copies_by_their_bonds": {"C to 1 Al (×2)": 4, "C to 1 Al (×2); C to 2 Al": 1}, "bonds_to_the_slab_Å": {"C–Al": "2.25 to 2.47"}, "to_the_nearest_other_copy_Å": "3.24 to 3.53", "mean_bader_charge_e": -0.78, "work_function_eV": 4.02, "largest_move_of_a_slab_atom_Å": 0.14, "structure_Å": "C 4.68 6.04 2.21; C 6.15 6.02 2.16; C 6.60 7.05 3.03; C 5.49 7.70 3.57; C 4.32 7.07 3.10; C 1.53 10.03 2.08; C 2.73 9.52 1.46; C 3.84 10.18 2.12; C 3.31 11.04 3.12; C 1.92 10.95 3.10; C 6.19 1.40 2.19; C 6.56 2.51 3.00; C 5.40 3.14 3.47; C 4.28 2.43 2.98; C 4.74 1.35 2.18; C -1.15 5.42 2.62; C -0.07 4.53 2.75; C 1.12 5.25 2.60; C 0.80 6.61 2.31; C -0.64 6.71 2.33; C 7.99 12.77 2.75; C 9.20 12.08 2.61; C 8.92 10.73 2.26; C 7.46 10.59 2.26; C 6.93 11.86 2.57"}}, {"copies": 6, "per_nm²": 4.3, "each_further_copy_eV": {"rev-vdW-DF2": 5.85, "r²SCAN+rVV10": 6.55, "optB88-vdW": 5.73, "RPBE": 7.93, "range": "2.20 eV, 34% of their mean size (0.82 eV without RPBE)", "signs": "agree"}, "mean_of_all_copies_eV": {"rev-vdW-DF2": 5.47, "r²SCAN+rVV10": 6.21, "optB88-vdW": 5.37, "RPBE": 7.06}, "in_rev-vdW-DF2": {"copies_by_their_bonds": {"C to 1 Al (×2)": 6}, "bonds_to_the_slab_Å": {"C–Al": "2.25 to 2.35"}, "to_the_nearest_other_copy_Å": "3.28", "mean_bader_charge_e": -0.74, "work_function_eV": 4.16, "largest_move_of_a_slab_atom_Å": 0.15, "structure_Å": "C 2.00 14.55 2.19; C 3.46 14.58 2.15; C 3.87 15.66 2.98; C 2.74 16.30 3.50; C 1.60 15.61 3.05; C 5.41 9.72 2.01; C 6.57 10.46 2.39; C 6.12 11.60 3.12; C 4.73 11.60 3.14; C 4.27 10.46 2.42; C 8.88 5.97 2.15; C 9.29 7.05 2.98; C 8.16 7.69 3.50; C 7.02 7.00 3.05; C 7.42 5.95 2.19; C 10.84 1.11 2.01; C 11.99 1.85 2.39; C 11.54 2.99 3.12; C 10.16 2.99 3.14; C 9.69 1.85 2.42; C -0.71 10.25 2.19; C 0.75 10.28 2.15; C 1.16 11.36 2.98; C 0.02 11.99 3.50; C -1.11 11.31 3.05; C 2.71 5.42 2.01; C 3.86 6.15 2.39; C 3.41 7.30 3.12; C 2.02 7.30 3.14; C 1.56 6.15 2.41"}}, {"copies": 7, "per_nm²": 5.0, "each_further_copy_eV": {"rev-vdW-DF2": 8.52, "r²SCAN+rVV10": 9.29, "optB88-vdW": 8.49, "RPBE": 10.65, "range": "2.16 eV, 23% of their mean size (0.80 eV without RPBE)", "signs": "agree"}, "mean_of_all_copies_eV": {"rev-vdW-DF2": 5.9, "r²SCAN+rVV10": 6.65, "optB88-vdW": 5.81, "RPBE": 7.58}, "in_rev-vdW-DF2": {"copies_by_their_bonds": {"C to 1 Al": 2, "C to 1 Al (×2)": 2, "C to 1 Al (×2); C to 2 Al; H to 1 Ti": 1, "C to 1 Al (×3)": 1, "C to 1 Al (×2); C to 2 Al": 1}, "bonds_to_the_slab_Å": {"C–Al": "2.05 to 2.48", "H–Ti": "2.13"}, "to_the_nearest_other_copy_Å": "2.88 to 3.20", "mean_bader_charge_e": -0.79, "work_function_eV": 4.03, "largest_move_of_a_slab_atom_Å": 0.32, "structure_Å": "C -0.91 1.94 2.36; C -0.69 3.34 2.72; C -1.08 3.54 4.03; C -1.47 2.27 4.57; C -1.38 1.31 3.59; C 2.72 7.80 1.36; C 3.91 7.36 2.01; C 3.53 6.44 3.04; C 2.15 6.32 3.04; C 1.61 7.15 2.01; C 3.61 2.27 1.92; C 2.25 2.70 2.30; C 1.86 1.88 3.39; C 2.84 0.90 3.61; C 3.89 1.12 2.72; C 7.12 6.84 2.28; C 8.14 5.89 2.52; C 9.39 6.49 2.27; C 9.14 7.85 1.89; C 7.76 8.07 1.90; C 6.49 11.38 2.10; C 5.34 12.00 1.49; C 4.17 11.40 2.09; C 4.62 10.47 3.08; C 6.01 10.47 3.09; C -1.24 10.53 3.32; C -0.16 9.81 3.85; C 0.99 10.13 3.12; C 0.64 11.02 2.07; C -0.81 11.26 2.19; C 6.72 2.68 2.39; C 5.93 3.83 2.89; C 5.47 3.55 4.16; C 5.88 2.23 4.52; C 6.61 1.70 3.49"}}, {"copies": 8, "per_nm²": 5.7, "mean_of_all_copies_eV": {"rev-vdW-DF2": 6.11, "r²SCAN+rVV10": 6.91, "optB88-vdW": 5.96, "RPBE": 7.75}, "in_rev-vdW-DF2": {"copies_by_their_bonds": {"C to 1 Al": 6, "C to 1 Al (×2)": 1, "C to 1 Al (×2); C to 1 Al and 1 Ti; H to 1 Ti": 1}, "bonds_to_the_slab_Å": {"C–Al": "2.03 to 2.54", "C–Ti": "2.47", "H–Ti": "1.92"}, "to_the_nearest_other_copy_Å": "2.94 to 3.17", "work_function_eV": 4.51, "largest_move_of_a_slab_atom_Å": 1.76, "structure_Å": "C 8.64 11.47 2.68; C 7.35 11.93 2.15; C 6.48 11.99 3.34; C 7.18 11.54 4.43; C 8.52 11.21 4.02; C 3.23 11.41 2.75; C 1.93 11.84 2.21; C 1.08 11.94 3.41; C 1.79 11.55 4.51; C 3.13 11.21 4.10; C 0.53 5.89 1.15; C 0.71 4.80 2.04; C -0.21 4.88 3.09; C -1.03 5.97 2.88; C -0.70 6.61 1.65; C 5.28 5.18 1.03; C 6.54 5.59 1.73; C 6.26 5.60 3.12; C 4.90 5.41 3.33; C 4.29 5.16 2.10; C 1.73 8.40 3.08; C 0.41 8.83 3.61; C 0.18 8.21 4.81; C 1.31 7.36 5.12; C 2.24 7.48 4.12; C 6.65 8.74 2.81; C 5.36 8.60 3.52; C 5.60 8.20 4.81; C 7.03 8.07 4.99; C 7.66 8.41 3.82; C 1.77 1.56 2.19; C 2.98 2.23 2.70; C 2.73 2.72 3.96; C 1.39 2.34 4.33; C 0.81 1.65 3.30; C 7.18 1.71 2.25; C 8.26 2.58 2.74; C 7.88 3.12 3.94; C 6.59 2.59 4.30; C 6.17 1.74 3.31"}}, {"copies": 9, "per_nm²": 6.4, "mean_of_all_copies_eV": {"rev-vdW-DF2": 6.62, "r²SCAN+rVV10": 7.42, "optB88-vdW": 6.49, "RPBE": 8.4}, "in_rev-vdW-DF2": {"copies_by_their_bonds": {"C to 1 Al": 7, "C to 1 Al (×2)": 1, "C to 1 Al (×2); C to 1 Al and 1 Ti; H to 1 Ti": 1}, "bonds_to_the_slab_Å": {"C–Al": "2.03 to 2.29", "C–Ti": "2.33", "H–Ti": "1.85"}, "to_the_nearest_other_copy_Å": "2.49 to 2.94", "work_function_eV": 4.1, "largest_move_of_a_slab_atom_Å": 1.52, "structure_Å": "C 4.50 6.28 2.34; C 5.48 7.26 2.85; C 5.23 7.52 4.17; C 4.11 6.72 4.59; C 3.66 5.99 3.53; C 2.03 2.56 2.07; C 3.37 3.17 1.88; C 4.05 3.11 3.10; C 3.29 2.38 4.03; C 2.08 2.06 3.44; C -1.34 8.22 2.92; C -2.24 7.83 4.02; C -1.52 7.68 5.18; C -0.14 7.97 4.90; C -0.02 8.26 3.56; C 1.13 11.94 1.87; C 0.51 11.26 3.02; C 1.17 11.62 4.17; C 2.21 12.54 3.84; C 2.22 12.72 2.47; C 0.05 5.11 0.88; C 1.06 5.38 1.90; C 0.47 5.55 3.17; C -0.90 5.41 3.02; C -1.22 5.32 1.64; C 7.66 10.45 2.90; C 8.42 11.35 2.01; C 9.08 12.27 2.94; C 8.74 11.95 4.24; C 7.88 10.81 4.21; C 3.07 9.21 2.63; C 4.21 9.97 2.12; C 4.72 10.66 3.31; C 3.98 10.31 4.40; C 2.94 9.42 3.97; C 7.12 3.40 2.77; C 7.03 4.68 3.53; C 6.66 4.42 4.82; C 6.45 3.00 4.97; C 6.65 2.40 3.76; C 8.84 0.52 2.56; C 9.71 1.60 2.06; C 10.01 2.39 3.27; C 9.46 1.78 4.36; C 8.74 0.62 3.92"}}], "denser_layers": "The search stopped once further copies bound over 3.5 eV more weakly than a lone one on PET-MAD. Beyond 8 in the cell further copies bind over 3.5 eV more weakly than a lone one in rev-vdW-DF2, so those rows are forced packings. A real layer may saturate well before that, or take up more by rebuilding the face further.", "unevenness": "In rev-vdW-DF2 these counts lie above patches of a thinner and a denser layer: 7 (0.50 eV a cell). Either the copies gather into islands, or the denser layer rebuilds the face, or the cell or the search missed a lower arrangement.", "whether_the_methods_agree_on_further_copies": {"margin_eV": 0.05, "on_each_member's_sign": {"agree": 7, "disagree": 0}, "on_each_pair's_order": {"agree": 19, "disagree": 0, "too_close_to_tell": 2}}, "doubts": ["Some of these results are doubtful; see the notes after them."], "notes_on_the_results": {"doubts": ["With 8, 9 in the cell, atoms of the slab move by up to 1.8 Å, which the listed structures don't show. So those energies include a lifting of atoms or a rebuilding of the face, which wasn't searched for itself. They can lie several eV a cell above the lowest, so no further copy's energy is listed between such a row and the next."]}, "run_times": ["a search for a fragment's layers with the learned potential PET-MAD (184 atoms): 7,380 s on 16 vCPUs (AMD EPYC).", "anneals by molecular dynamics, and relaxations with a learned potential, and not DFT, 9 runs (94 to 174 atoms): 108 to 134 s each on one shared H100.", "relaxations with a learned potential, and not DFT, 9 runs (94 to 174 atoms): 2 to 6 s each on one shared H100.", "rev-vdW-DF2 relaxation of a slab in our DFT code, 37 runs (84 to 174 atoms): 22 to 719 s each on 16 vCPUs (AMD EPYC, Intel Xeon).", "rev-vdW-DF2 single point on a slab in our DFT code, with a search for lower electronic states, 11 runs (84 to 174 atoms): 15 to 376 s each on 16 vCPUs (AMD EPYC).", "r²SCAN+rVV10 single point on a slab in our DFT code, with a search for lower electronic states, 10 runs (84 to 174 atoms): 85 to 201 s each on 16 vCPUs (AMD EPYC).", "optB88-vdW single point on a slab in our DFT code, with a search for lower electronic states, 10 runs (84 to 174 atoms): 29 to 96 s each on 16 vCPUs (AMD EPYC).", "RPBE single point on a slab in our DFT code, with a search for lower electronic states, 10 runs (84 to 174 atoms): 21 to 66 s each on 16 vCPUs (AMD EPYC)."]}